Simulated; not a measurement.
{"formula": "Rb2PdCl6", "space_group": "Fm-3m", "property": "orbital make-up of the electronic states", "method": {"name": "r²SCAN+rVV10, with Löwdin's projections of the states", "program": "our DFT code", "known_error": "In our tests on 61 crystals, our DFT code and VASP agreed within 0.05 eV on a centre and 1 point on a share nine times in ten, but another choice of orbitals often changes a share by 10 to 60% of itself, and typically moves a centre by 0.1 eV, or by 0.3 for an early metal's d and 0.7 for a metal's p."}, "notes": ["Our DFT code projects the states on free atoms' orbitals, made orthogonal by Löwdin's method, and our own script averages over energy, so counts and shares are approximate.", "A shell's centre is the mean energy of the middle 80% of its filled states, over all its element's atoms, and its marks are the means around their 10% and 90% points. Its count includes its share of the bonds, so a formally empty shell has one too.", "Energies are from the valence-band top, and states are counted down to −12 eV, or −17 for Rb 4p and Cl 3p. A shell may have gaps between its marks, so its centre is a mean and needn't be a level. Weight in a distant band can pull a mark far out, and the centre too.", "The shares of the highest filled and the lowest empty state are means over any states that are degenerate with them. Those within 0.3 eV can differ, since a flatter band nearby can outweigh that state.", "The rest of the states lies in shells that aren't named, such as most elements' outer s, or in no orbital, as between the atoms. Most metals' empty p shells aren't projected on, so their neighbours' counts and shares take in part of that weight.", "These states are calculated without spin–orbit coupling, which would split Rb 4p.", "The remaining notes are on the crystal's structure and ground state.", "In our tests on compounds of Rh, Ir, Pd, Pt or Au with oxygen or a halogen, the gap in r²SCAN+rVV10 was typically 30 to 50% narrower than HSE06's, which may itself be too wide."], "structure": {"cell": {"a": 9.789}, "sites": [["Rb", "8c", 0.25, 0.25, 0.25], ["Pd", "4a", 0, 0, 0], ["Cl", "24e", 0.238, 0, 0]], "relaxed_in": "r²SCAN+rVV10", "starting_structure": "a calculated one from the Materials Project"}, "values": {"filled_shells": {"Rb 4p": {"electrons_per_atom": 6.0, "centre_eV": -8.32, "lower_mark_eV": -8.4, "upper_mark_eV": -8.3}, "Pd 4d": {"electrons_per_atom": 8.2, "centre_eV": -3.4, "lower_mark_eV": -4.5, "upper_mark_eV": -0.6}, "Cl 3p": {"electrons_per_atom": 5.4, "centre_eV": -1.43, "lower_mark_eV": -3.9, "upper_mark_eV": -0.3}}, "shares_within_0.3_eV_of_the_valence_band_top_percent": {"Cl 3p": 98, "Pd 4d": 1}, "shares_within_0.3_eV_of_the_conduction_band_bottom_percent": {"Cl 3p": 58, "Pd 4d": 37, "the rest": 6}, "shares_of_the_highest_filled_state_percent": {"Cl 3p": 100}, "shares_of_the_lowest_empty_state_percent": {"Cl 3p": 55, "Pd 4d": 39, "the rest": 6}}, "ground_state": {"method": "r²SCAN+rVV10", "program": "our DFT code", "energy_above_hull_meV_per_atom": 0, "magnetic_order": "none"}, "notes_on_the_results": {"notes": ["The highest energy at which Rb 4p holds most of the states is −8.21 eV, and the next band begins 3.45 eV above that."]}, "run_times": {"this_property": ["Our DFT code, r²SCAN+rVV10 single point with density of states (9 atoms, 5×5×5 k-mesh, 10×10×10 k-mesh for the density of states): 9 s on 16 vCPUs (AMD EPYC)."]}}